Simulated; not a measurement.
{"formula": "CaSeF6", "space_group": "R-3", "property": "relaxed structure and formation energy", "method": {"name": "r²SCAN", "program": "dft", "known_error": "On oxides and halides in our tests, it missed measured formation enthalpies by 0.07 eV per atom and volumes by 1% on average. Its competing phases and elements may have used any of our builds. Put on one zero, their energies agreed within 0.13 meV per atom in nine of ten, but about one magnetic run in fifty ended in another state."}, "notes": ["The hull is built from a list of measured and predicted phases of these elements, in the same method. Most of those were relaxed by a learned potential and then loosely by DFT, which in a few left the potential's cell as it was.", "The formation energy is relative to fcc Ca, trigonal Se and F₂ molecules.", "Our list of phases has no other structure of this formula, so none was compared.", "The gap of a halide in r²SCAN is typically 25 to 35% too narrow, by our tests."], "values": {"formation_energy_eV_per_atom": -2.603, "energy_above_hull_meV_per_atom": 114, "cohesive_energy_eV_per_atom": 3.84, "band_gap_eV": 4.96, "gap_is_direct": false, "least_direct_gap_eV": 5.0, "density_g_per_cm3": 3.13, "volume_Å3_per_atom": 15.43, "magnetic_order": "none", "dimensions_of_bonding": 3, "is_polar": false, "nearest_neighbours_Å": {"Se–F": 1.94, "Ca–F": 2.26}, "neighbours": {"Ca": "6 F at 2.26 Å [CaF₆ octahedron]", "Se": "6 F at 1.94 Å [SeF₆ octahedron]", "F": "1 Se at 1.94 Å and 1 Ca at 2.26 Å"}, "lowest_mixture_of_other_formulas": [{"formula": "SeF4", "space_group": "P2_12_12_1", "share_of_atoms": 0.625, "formation_energy_eV_per_atom": -1.802, "structure_is_from": "the Materials Project"}, {"formula": "CaF2", "space_group": "Fm-3m", "share_of_atoms": 0.375, "formation_energy_eV_per_atom": -4.245, "structure_is_from": "the Materials Project"}], "energy_above_that_mixture_meV_per_atom": 114}, "structure": {"cell": {"a": 5.38, "c": 14.779}, "sites": [["Ca", "3a", 0, 0, 0], ["Se", "3b", 0, 0, 0.5], ["F", "18f", 0.03, 0.385, 0.2432]], "relaxed_in": "r²SCAN", "before_relaxation": {"source": "a calculated one, made by putting other elements into a structure from the Materials Project or the Crystallography Open Database and relaxing it with the learned potential PET-OMat", "space_group": "R-3", "cell": {"a": 5.855, "c": 14.796}, "sites": [["Ca", "3a", 0, 0, 0], ["Se", "3b", 0, 0, 0.5], ["F", "18f", 0.0259, 0.4533, 0.2433]]}}, "notes_on_the_results": {"notes": ["DFT reaches this structure both by itself and after a learned potential has taken the relaxation's first steps. No distortion of lower symmetry was looked for, except any that an order of spins or orbitals brings, so the crystal may be unstable against one.", "Through its 6 F, Ca shares corners with 6 Se. Through its 6 F, Se shares corners with 6 Ca.", "No moments survive from a start with parallel spins.", "The band gap is indirect, from the zone-boundary point k = (0, 0, 1.5) to the zone-boundary point k = (0.5, 0, 0.5). The least direct gap lies at the zone-boundary point k = (0.5, 0, 0.5). Here k is in the reciprocal axes of the conventional cell."]}, "run_times": {"relaxation_and_ground_state": ["The learned potential PET-MAD, first guess at the structure, which DFT may not use (8 atoms): 11 s on 4 vCPUs (AMD EPYC).", "r²SCAN single point, 3 runs (8 atoms): from 4 s (98 k-points, spin-polarised) to 5 s (7×7×7 k-mesh) on 4 vCPUs (AMD EPYC), summing to 14 s.", "r²SCAN relaxation, 3 runs (8 atoms): from 6 s (98 k-points, 7 steps) to 8 s (50 k-points, 8 steps) on 4 vCPUs, summing to 20 s.", "r²SCAN single point with band energies, 3 runs (8 atoms, 98 k-points): from 4 s (bands at 19 k-points) to 8 s (bands at 90 k-points) on 4 vCPUs, summing to 17 s.", "Together these used 4.1 vCPU-minutes."]}}